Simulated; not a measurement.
{"formula": "LaMg14Ni", "space_group": "Amm2", "property": "electric field gradients and quadrupole couplings", "method": {"name": "r²SCAN", "program": "our DFT code", "known_error": "In our tests on 74 crystals, 83 quadrupole couplings of various elements lay typically 10% from the measured ones, and within 25% four times in five, though small ones can be far off."}, "notes": ["The gradients are for atoms at rest. Vzz is the tensor's principal value of largest size. A coupling is the size of eQVzz/h, for the isotope's tabulated quadrupole moment Q (Stone, IAEA, INDC(NDS)-0833, 2021). A site's number counts its element's sites in the structure's order.", "The gradient at Ni is less sure than the known error says. In our repeats of gradients over 0.3 × 10²¹ V/m² that passed our other checks, our DFT code's and VASP's sizes differed by over a quarter at 17 of 48 sites of Ni and 12 of 44 of Ir, against 4% of all others."], "caution": "Some of these results are doubtful; see the notes after them.", "values": {"sites": {"La": {"Vzz_1e21_V_per_m2": 5.01, "asymmetry": 0.0, "Vzz_axis": "along a", "isotope": "139La", "quadrupole_coupling_size_MHz": 24.9, "highest_NQR_line_MHz": 5.34}, "Mg1": {"Vzz_1e21_V_per_m2": 0.47, "asymmetry": 0.47, "isotope": "25Mg", "quadrupole_coupling_size_MHz": 2.27, "highest_NQR_line_MHz": 0.655}, "Mg2": {"Vzz_1e21_V_per_m2": 0.4, "asymmetry": 0.92, "isotope": "25Mg", "quadrupole_coupling_size_MHz": 1.9, "highest_NQR_line_MHz": 0.51}, "Mg3": {"Vzz_1e21_V_per_m2": 0.64, "asymmetry": 0.36, "isotope": "25Mg", "quadrupole_coupling_size_MHz": 3.1, "highest_NQR_line_MHz": 0.907}, "Mg4": {"Vzz_1e21_V_per_m2": 0.3, "asymmetry": 0.23, "isotope": "25Mg", "quadrupole_coupling_size_MHz": 1.46, "highest_NQR_line_MHz": 0.433}, "Mg5": {"Vzz_1e21_V_per_m2": -0.84, "asymmetry": 0.45, "isotope": "25Mg", "quadrupole_coupling_size_MHz": 4.04, "highest_NQR_line_MHz": 1.17}, "Mg6": {"Vzz_1e21_V_per_m2": -0.42, "asymmetry": 0.62, "isotope": "25Mg", "quadrupole_coupling_size_MHz": 2.03, "highest_NQR_line_MHz": 0.574}, "Mg7": {"Vzz_1e21_V_per_m2": 0.54, "asymmetry": 0.62, "isotope": "25Mg", "quadrupole_coupling_size_MHz": 2.59, "highest_NQR_line_MHz": 0.729}, "Ni": {"Vzz_1e21_V_per_m2": 2.94, "asymmetry": 0.56, "isotope": "61Ni", "quadrupole_coupling_size_MHz": 11.5, "highest_NQR_line_MHz": 6.05}}}, "structure": {"cell": {"a": 10.229, "b": 6.081, "c": 11.806}, "sites": [["La", "2a", 0, 0, 0], ["Mg", "2b", 0.5, 0, 0.0257], ["Mg", "2b", 0.5, 0, 0.5164], ["Mg", "4c", 0.2019, 0, 0.3887], ["Mg", "4c", 0.268, 0, 0.8589], ["Mg", "4d", 0, 0.2374, 0.7464], ["Mg", "4e", 0.5, 0.2448, 0.2703], ["Mg", "8f", 0.2515, 0.2464, 0.6178], ["Ni", "2a", 0, 0, 0.5523]], "relaxed_in": "r²SCAN", "starting_structure": "a calculated one from the Alexandria database"}, "ground_state": {"method": "r²SCAN", "program": "our DFT code", "energy_above_hull_meV_per_atom": 118, "magnetic_order": "none"}, "notes_on_the_results": {"notes": ["At La, a coarser mesh of k-points changes the gradient by 7%.", "At Mg1, Mg2, Mg3, Mg4, Mg5, Mg6, Mg7 and Ni, a coarser mesh of k-points may change the gradient by up to a quarter, or by 0.04 × 10²¹ V/m² where it is small.", "Where the asymmetry is near 1, Vzz's sign and axis say little.", "The remaining notes are on the crystal's structure and ground state.", "Learned potentials relaxed some other structures of this formula and put them higher, and DFT didn't calculate them, so one may still be lower."]}, "run_times": {"this_property": ["Our DFT code, r²SCAN single point with electric field gradients, 2 runs (16 atoms): 42 s (320 k-points) and 55 s (540 k-points) on 16 vCPUs (Intel Xeon)."]}}